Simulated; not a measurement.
{"film": "amorphous In–Ga oxide (In:Ga = 3:1)", "defect": "one added F", "series": "Added F atoms in amorphous In–Ga oxide (In:Ga = 3:1), from site to site", "method": "Plane-wave PAW DFT in our DFT code, at the one k-point (¼, ¼, ¼) and at the film's own fixed lattice. r²SCAN found the structures, with the middle of a smooth cutoff at 330 eV in the searches and then at 540 eV. HSE06, DD-PBE0 and HISS are single points at those structures, at 510 eV. DD-PBE0 has 1/ε∞ = 0.255 of exact exchange, by the film's calculated ε∞, and HISS is a double range-separated hybrid. An even number of electrons was relaxed without spin, and then tested for a lower magnetic state in r²SCAN, but not in the hybrids. \"HSE06, relaxed\" is no single point, but has each structure converged again in HSE06. At each charge DFT relaxed starting structures about the site. Where a first round of those gave a form of the wanted sort, with an even number of electrons, a learned potential proposed more. The lowest form of that sort was taken, which needn't be the lowest in the cell. Where hops were searched, it then settled, step by step, into any lower minimum that it reaches with its charge kept, either over less than 0.2 eV or, if that minimum is no hop away, by a way no higher than its lowest hop. The film wasn't annealed about it. Only the ion F⁻ was searched, between the film's atoms or in the place of an O that it pushes out. The first starts lay within about 3.5 Å of the chosen O, and were followed wherever they relaxed to. A formation energy has the Fermi level at the same method's conduction edge, counts F from ½F₂ at rest, and has Kumagai and Oba's correction for a charge's images. The edges are from a 2×2×2 mesh through Γ. Electrons that spread over more than a quarter of the atoms are the band's, and give no value. Atoms' charges and spins, lengths and harmonic wavenumbers are r²SCAN's, the last with all but the defect's own atoms held. A free energy adds the ideal gases, those atoms' modes and an O₂'s spin states, less the chosen O's three modes for each O of the film that those atoms include or replace, and no other change in the film's vibrations or edges. To see whether the glass itself had relaxed, each of r²SCAN's forms was undone and relaxed, which can miss a gain. A form one hop away wasn't, and may include one. It's the end of a hop that was recorded, and others may end lower. In, Ga and Zn count as bonded to O, F or N within 2.65, 2.35 and 2.5 Å, and to Cl within 0.35 more. Two anions are bonded within 2.1 Å, or 2.3 with Cl. A metal's count of O leaves out an added O₂. Its bond to O is broken or made if it passes that length by 0.15 Å on both sides. Coordinates are in Å from the middle of the defect's anions, or from the O that has most of a lone hole, as are a form's distances to the chosen site and to other forms. The film's change leaves out any atom that is added or taken out, with its bonds.", "film's_making": "The film is modelled by 8 cubic, periodic and stoichiometric cells of 180 atoms, with no surface and no hydrogen of their own. A learned potential cooled each from a melt, at 10 K/ps from 1,900 to 700 K, at no pressure. r²SCAN relaxed the cells to zero pressure, though a cube keeps a shear stress of about 1 GPa, and aged them: it put a vacancy (neutral, and +2) or a proton at each O, or a hydride beside each metal atom, relaxed, undid that and relaxed again, and kept any form that was over 0.04 eV lower with no O–O or metal–metal bond. A wider search can still find lower ones. A sputtered or ALD film isn't made so, and its structure may differ.", "known_errors": "At 30 sites of ten such defects in three compositions, r²SCAN's search was repeated with up to twice the starts and other random shakes. Of their 55 forms, 51 kept their energy within 0.05 eV. The other four differed by 0.3 to 0.5 eV (20 to 35% of r²SCAN's mean gap), two each way, so a search can miss a lower form. In cells four times as large, relaxed again in r²SCAN at the lower cutoff and with no new search, 55 formation energies moved by 0.13 eV, and 39 levels by 0.12 (root mean squares; both about 9% of that gap). Those of charged added O, of two holes and of two trapped electrons moved by up to 0.5. At the same structures, 16 r²SCAN levels differed in VASP by 0.04 eV, and 47 formation energies by 0.08 (root mean squares; 3 and 6% of that gap).", "lab_check": "No energy or level of this defect in an amorphous film was compared with a measurement, so those and their trends with composition are unchecked. In crystals, the enthalpies of making ZnF₂ and GaF₃ from their metals' oxides and F₂, with O₂ given off, were compared with measured ones, at 298 K and with r²SCAN's harmonic modes. HSE06's were 2.5% off (0.05 eV for each F; a root mean square), within our bar of 0.2 eV, r²SCAN's and DD-PBE0's 3%, and HISS's 6%. HSE06's gap of amorphous InGaZnO₄ is 21% under measured ones, and DD-PBE0's and HISS's are 8 to 9% over.", "cell": {"atoms": "In54 Ga18 O108", "side_Å": 13.28, "film's_density_g/cm³": 6.51}, "site": "cell 6, site 172, an O that was chosen at random, apart from its cell's others", "cell's_gap_eV": {"r²SCAN": 1.39, "HSE06": 2.37, "DD-PBE0": 3.1, "HISS": 3.29, "HSE06, relaxed": 2.41}, "calculated_static_permittivity_in_the_correction": 15.0, "charges": [{"charge": "−1", "starting_structures": "45", "it_is": "a fluoride ion", "its_anions": [{"atom": "F", "its_metals_(and_how_many_O_each_has)": "In at 2.20 Å (5 O), In at 2.24 Å (5 O)", "Bader_charge_e": -0.8}], "from_the_chosen_site_Å": 5.2, "film's_change": {"furthest_move": "O by 0.57 Å", "move_over_0.5_Å": "1 O", "bonds_broken": "1 In–O", "bonds_made": "2 In–O"}, "atoms_within_3.5_Å_xyz": "F 0.00 0.00 0.00; In -1.49 -0.46 1.55; In 0.99 -2.00 -0.27; O -0.80 -2.32 0.78; O 2.52 -0.51 0.55; O 0.69 2.19 -1.33; In 2.29 0.79 -1.18; O -2.49 0.54 -1.06; O 1.78 -1.09 -2.10; In -1.08 1.46 -2.36; O -0.04 0.54 3.12; O -2.29 1.39 1.84; In 1.90 -0.23 2.68; O 0.85 2.80 1.55", "its_own_atoms'_wavenumbers_cm⁻¹": [340, 294, 160], "formation_energy_eV": {"r²SCAN": -3.03, "HSE06": -2.94, "DD-PBE0": -3.28, "HISS": -3.63, "HSE06, relaxed": -2.97}, "of_which_the_images'_correction_in_r²SCAN_eV": 0.06, "to_add_for_a_free_energy_eV": {"against": "1 bar of F₂", "100 °C": 0.32, "250 °C": 0.44}}], "note_on_the_runs": "A run of rough relaxations has up to four, with the time of all and the steps of the longest.", "run_times": ["rough r²SCAN relaxations of a search, in our DFT code, 13 runs (180 to 181 atoms): 119 to 1,267 s each on 4 vCPUs (AMD EPYC, Intel Xeon).", "relaxations with a learned potential, and not DFT (181 atoms): 8 s on one shared H100.", "r²SCAN relaxation and single point, in our DFT code, 2 runs (180 to 181 atoms): 277 to 805 s each on 8 vCPUs (AMD EPYC, Intel Xeon).", "single points in HSE06, DD-PBE0, HISS, with the search for lower states, in our DFT code (181 atoms): 42 s on one H100.", "HSE06 relaxation and single point, in our DFT code (181 atoms): 25 s on one H100.", "r²SCAN force constants by finite differences, in our DFT code, 2 runs (180 to 181 atoms): 361 to 985 s each on 8 vCPUs (AMD EPYC, Intel Xeon).", "the molecule F₂ in each method, with its modes, in our DFT code (2 atoms): 210 s on 8 vCPUs (AMD EPYC 9755).", "rough r²SCAN relaxations of a search, in our DFT code (180 atoms): 71 s on 8 vCPUs (AMD EPYC).", "single points in HSE06, DD-PBE0, HISS, with the search for lower states, in our DFT code (180 atoms): 37 s on one H200.", "HSE06 relaxation and single point, in our DFT code (180 atoms): 20 s on one H200.", "single points in r²SCAN, HSE06, DD-PBE0, HISS, with the search for lower states, in our DFT code (180 atoms): 144 s on one H200.", "single points in HSE06, with the search for lower states, in our DFT code (180 atoms): 40 s on one H200."]}